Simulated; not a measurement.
{"formula": "Pr2InGe2", "space_group": "P4/mbm", "property": "electric field gradients and quadrupole couplings", "method": {"name": "r²SCAN", "program": "our DFT code", "known_error": "In our tests on 74 crystals, 83 quadrupole couplings of various elements lay typically 10% from the measured ones, and within 25% four times in five, though small ones can be far off."}, "notes": ["The gradients are for atoms at rest. Vzz is the tensor's principal value of largest size. A coupling is the size of eQVzz/h, for the isotope's tabulated quadrupole moment Q (Stone, IAEA, INDC(NDS)-0833, 2021).", "Spin–orbit coupling is left out, which can move the gradients at and beside In. In our tests it moved some heavy elements' by next to nothing, and Bi's in Bi₂Se₃ by over half.", "In our tests on five metals of lanthanides with 4f in the core, each relaxed in both codes, our DFT code's and VASP's gradients at atoms other than the lanthanide and Pt differed by up to a quarter, and small ones and their asymmetries by more.", "Any hyperfine field from the 4f moments of Pr is left out.", "The remaining notes are on the crystal's structure and ground state.", "Pr is calculated as trivalent, with its 4f electrons held in the core, so their moment and levels are left out. Its PAW file is pslibrary's, regenerated with an added f projector that was set by agreement with VASP."], "caution": "Some of these results are doubtful; see the notes after them.", "values": {"sites": {"Pr": {"Vzz_1e21_V_per_m2": null}, "In": {"Vzz_1e21_V_per_m2": -9.12, "asymmetry": 0.0, "Vzz_axis": "along c", "isotope": "115In", "quadrupole_coupling_size_MHz": 170, "highest_NQR_line_MHz": 28.4}, "Ge": {"Vzz_1e21_V_per_m2": -10.8, "asymmetry": 0.07, "isotope": "73Ge", "quadrupole_coupling_size_MHz": 51.4, "highest_NQR_line_MHz": 8.56}}}, "structure": {"cell": {"a": 7.609, "c": 4.386}, "sites": [["Pr", "4g", 0.1805, 0.6805, 0], ["In", "2b", 0, 0, 0.5], ["Ge", "4h", 0.3834, 0.8834, 0.5]], "relaxed_in": "r²SCAN", "starting_structure": "a measured one from the Crystallography Open Database"}, "ground_state": {"method": "r²SCAN", "program": "our DFT code", "energy_above_hull_meV_per_atom": 0, "magnetic_order_without_4f_moments": "none"}, "notes_on_the_results": {"notes": ["In 10²¹ V/m², Vzz comes out as +9.38 (asymmetry 0.39) at Pr. That isn't given as a value, since the 4f electrons are frozen as a round shell, which leaves out their own gradient.", "By Löwdin's projections, In's p orbital along the axis of Vzz holds 0.81 electrons, and the two across it 0.60 each on average. These counts move charge from anions to cations, so they compare only between sites with like neighbours, and to about 0.03 electron. In our tests such counts followed large changes of a gradient, but not always those of about 10%.", "At Ge, a coarser mesh of k-points may change the gradient by up to a quarter, or by 0.04 × 10²¹ V/m² where it is small."]}, "run_times": {"this_property": ["Our DFT code, r²SCAN single point with electric field gradients (10 atoms, 1,536 k-points): 14 s on 16 vCPUs (AMD EPYC).", "Our DFT code, r²SCAN single point with electric field gradients (10 atoms, 720 k-points): 28 s on 4 vCPUs (AMD EPYC).", "Our DFT code, r²SCAN single point (10 atoms, 350 k-points): 27 s on 4 vCPUs (AMD EPYC).", "Together these used 7.4 vCPU-minutes."]}}